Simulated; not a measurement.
{"formula": "TiGeSi", "space_group": "Fdd2", "property": "surface energy and work function", "of": {"face": "(0 0 1)", "terminations": ["Si, with Ti at 0.70 Å beneath it as cut", "Ge, with Ti at 0.73 Å beneath it as cut"]}, "method": {"name": "r²SCAN on a slab", "program": "dft", "known_error": "In our r²SCAN tests, work functions were 0.2 eV too low on average and up to 0.7 (37 faces of 16 crystals), and five elements' mean surface energies within 21% of measurement; compounds' are untested."}, "notes": ["The surface stress is rough: in our test on one face of a metal, it went from 0.8 to 1.9 N/m with the mesh and the thickness.", "The cut breaks 18.9 Ge–Si (2.57 to 2.78 Å), 14.2 Ti–Ge (2.81 to 2.84 Å), 14.2 Ti–Si (2.81 to 2.83 Å) and 9.4 Ti–Ti (3.26 Å) bonds per nm², for the two new faces together.", "The slab's two sides differ, so its energy and stress are their means, and any pair of numbers is in the order of the terminations.", "The slab is bare and stoichiometric. A learned potential (PET-OMat) chose its cut and starting positions, from which r²SCAN relaxed it, with its middle held. A reconstruction may have been missed, and no other thickness was tried."], "values": {"mean_surface_energy_J_per_m2": 1.6, "work_function_eV": [4.67, 4.65], "mean_tensile_surface_stress_averaged_over_directions_N_per_m": 0.7, "outer_atoms_move_out_from_slab_middle_A": [{"Si": -0.21}, {"Ge": -0.12}]}, "structure": {"cell": {"a": 4.905, "b": 8.64, "c": 8.43}, "sites": [["Ti", "8a", 0, 0, 0], ["Ge", "8a", 0, 0, 0.337], ["Si", "8a", 0, 0, 0.6669]], "relaxed_in": "r²SCAN", "starting_structure": "a calculated one from the Alexandria database", "slab": {"atoms": 24, "thickness_A": 16.9, "surface_cell": {"a": 4.9, "b": 4.97, "gamma": 119.6}}}, "ground_state": {"method": "r²SCAN", "program": "dft", "energy_above_hull_meV_per_atom": 97, "magnetic_order": "none"}, "notes_on_the_results": {"notes": ["Another cut of this face gives 1.71 J/m², as the mean of its two sides.", "The remaining notes are on the crystal's structure and ground state.", "Another structure of this formula, one from Alexandria in space group Cmcm, lies 42 meV per atom below the crystal."]}, "run_times": {"this_property": ["The learned potential PET-OMat, first guess at the structure, which DFT may not use (6 atoms): 9 s on 4 vCPUs (AMD EPYC).", "The learned potential PET-OMat, screening and relaxations of candidate slabs, 3 runs (at most 112 atoms): from 34 s (1 face) to 2.6 min (14 faces) on 16 vCPUs (AMD EPYC), summing to 3.8 min.", "r²SCAN relaxation in a fixed cell, 4 runs (cell with vacuum): from 38 s (24 atoms, 64 k-points, 5 steps) to 2.1 min (48 atoms, 40 k-points, 6 steps) on 16 vCPUs (AMD EPYC), summing to 4.3 min.", "r²SCAN single point, 5 runs: from 45 s (24 atoms, 132 k-points, cell with vacuum) to 1.7 min (48 atoms, 77 k-points, cell with vacuum) on 16 vCPUs (AMD EPYC), summing to 5.0 min.", "r²SCAN single point, 3 runs (6 atoms): from 43 s (2,160 k-points) to 80 s (2,156 k-points) on 4 vCPUs (AMD EPYC), summing to 3.3 min.", "Together these used 3.7 vCPU-hours.", "These runs were for 4 cuts of its faces together."]}}